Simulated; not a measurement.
{"material": "amorphous Ge₃₂S₆₈", "nominal_atomic_percent": {"Ge": 32.0, "S": 68.0}, "how_its_cells_were_made": "A learned potential (a NEP) cooled 6 melts of about 100 atoms (starting temperature 1200 K) at 0.7 K/ps, under 0.3 GPa, and another, PET-MAD, annealed them. VASP, in r²SCAN+rVV10 without spin, then relaxed each glass's atoms and volume at 0 K. The melts were cooled under a load, which was chosen to bring six trial glasses near their measured densities. So fast a quench leaves more disorder than a real glass has, and the composition may really crystallise or unmix.", "cell": "Number 4 of 6. One cell's values scatter about the glass's.", "atoms_in_the_cell": {"Ge": 32, "S": 68}, "structure": {"method": "A learned potential's quench, last relaxed in r²SCAN+rVV10 by our DFT code.", "cubic_cell_side_angstrom": 14.329, "positions_angstrom": {"Ge": [[3.93, 13.36, 8.33], [8.94, 11.77, 4.29], [6.84, 13.58, 8.39], [2.81, 5.63, 6.59], [8.01, 7.22, 8.66], [12.87, 2.25, 8.52], [1.11, 0.32, 9.44], [2.52, 12.09, 11.09], [9.14, 6.61, 14.23], [12.34, 14.04, 10.73], [6.09, 5.77, 7.03], [3.38, 3.77, 2.01], [1.39, 6.66, 11.5], [0.72, 9.34, 11.03], [14.15, 13.62, 3.53], [5.76, 1.34, 0.86], [9.86, 9.26, 6.43], [11.97, 11.95, 5.56], [8.97, 12.88, 11.06], [3.97, 9.98, 13.86], [6.46, 8.69, 0.53], [9.41, 0.31, 6.06], [0.49, 7.41, 8.22], [3.97, 5.27, 4.45], [12.2, 5.18, 14.27], [3.14, 13.8, 2.54], [1.69, 11.62, 1.48], [0.72, 4.49, 14.13], [7.47, 14.32, 13.19], [12.27, 2.08, 5.0], [13.56, 4.82, 6.41], [7.53, 8.76, 3.84]], "S": [[11.03, 12.19, 10.7], [13.99, 6.05, 1.0], [8.49, 0.72, 11.33], [5.3, 0.03, 9.79], [6.18, 7.97, 7.65], [0.59, 11.35, 11.89], [8.07, 0.98, 7.72], [13.41, 7.02, 6.5], [13.59, 1.31, 6.6], [2.37, 0.41, 7.59], [5.26, 3.5, 0.82], [2.92, 11.47, 8.99], [7.88, 11.88, 9.37], [4.86, 7.95, 13.5], [12.83, 4.17, 4.4], [7.46, 7.25, 10.82], [8.14, 12.2, 13.04], [2.44, 7.73, 7.16], [8.19, 13.84, 4.36], [2.58, 13.38, 0.43], [1.3, 4.0, 6.68], [0.36, 2.37, 9.82], [3.69, 3.07, 4.09], [6.69, 7.36, 2.32], [9.31, 7.78, 4.83], [10.7, 4.11, 1.21], [8.36, 10.89, 6.26], [11.97, 9.94, 6.53], [1.94, 9.68, 0.45], [3.31, 5.96, 2.42], [5.54, 10.68, 0.96], [7.57, 5.23, 13.3], [12.16, 4.28, 8.06], [6.18, 5.57, 4.84], [13.88, 12.16, 1.83], [2.91, 11.73, 3.36], [4.33, 11.4, 12.19], [8.06, 5.14, 7.86], [2.36, 14.29, 11.27], [10.9, 13.29, 7.0], [14.06, 7.86, 12.37], [14.13, 12.4, 5.41], [9.84, 8.43, 8.5], [14.13, 9.37, 8.99], [1.59, 0.65, 3.65], [10.12, 2.34, 5.47], [8.08, 5.31, 11.35], [2.39, 5.17, 12.81], [5.66, 9.45, 5.11], [12.37, 0.64, 3.28], [7.98, 1.11, 0.73], [8.53, 8.75, 14.0], [11.21, 1.36, 9.64], [5.27, 0.34, 13.27], [11.03, 6.64, 13.06], [5.18, 0.29, 2.77], [11.03, 11.62, 3.59], [2.74, 8.36, 10.96], [1.58, 2.85, 1.04], [0.67, 5.68, 9.63], [7.98, 10.62, 2.69], [9.62, 5.73, 1.91], [4.38, 4.72, 7.94], [13.78, 13.24, 9.13], [13.29, 3.7, 13.01], [5.45, 12.81, 6.8], [4.1, 8.75, 4.23], [13.04, 0.17, 12.66]]}}, "density": {"method": "The volume that VASP's r²SCAN+rVV10 gave after the learned potential's quench.", "known_error": "It was about 4% under the measured density in 32 chalcogenide glasses and films.", "g_per_cm3": 2.54}, "thermal_conductivity": {"method": "Calculated by the harmonic theory of Allen and Feldman, in r²SCAN+rVV10 without spin, by our plane-wave PAW DFT code. That relaxed the cell's atoms again at its volume, to 0.003 eV/Å, and found its force constants by perturbation theory, at 300 eV and Γ. They were interpolated to 4×4×4 wavevectors. The long-ranged forces of the Born charges are left out in this cell, where the filled and empty levels at that k-point, which may be a defect's, lie within 0.5 eV, and the levels there are smeared by 0.05 eV. A mode's diffusivity sums its couplings to the others by the heat flux, and we gave that sum's delta function a Gaussian's standard deviation of 0.61 meV, which is four spacings of the lower half of the modes. The modes have Bose–Einstein statistics, and the structure is frozen at every temperature. Anharmonicity, the long free paths of sound waves, any electrons' heat and a film's interfaces are left out.", "known_error": "It usually reads low, and it failed its check on changes. For about 35 chalcogenide glasses and films at room temperature, it gave a median of about 0.75 of the measured value, and 0.6 to 1.15 for eight in ten. Most bulk selenides read about 0.7, as did Ge₂Sb₂Te₅, the best-measured film, while one laboratory's films and two Te-rich glasses mostly read high. It followed the changes among bulk Ge–Ga–Se glasses, but among like tellurides it did worse than assuming none. Other temperatures are unchecked, and many such glasses soften or crystallise below 600 K.", "at_300_k_w_per_m_k": 0.205, "along_x_y_and_z_at_300_k_w_per_m_k": [0.271, 0.156, 0.189], "by_temperature_w_per_m_k": {"100 K": 0.163, "150 K": 0.183, "200 K": 0.195, "250 K": 0.201, "300 K": 0.205, "400 K": 0.21, "500 K": 0.212, "600 K": 0.213}}, "run_times": ["r²SCAN+rVV10 relaxation, perturbation theory and Allen–Feldman sums in our DFT code (100 atoms): 548 s on 16 vCPUs (AMD EPYC)."]}